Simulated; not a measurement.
{"formula": "Fr2Pd3Te4", "space_group": "Fmmm", "property": "band gap", "method": {"name": "HSE06, without phonons or spin–orbit coupling, but for the values that name the coupling", "program": "dft", "known_error": "In our tests on nine compounds of Pd, Pt or Ir without moments, none an oxide, fluoride or chloride, HSE06 missed the measured gap by 0.3 eV on average, either way."}, "notes": ["HSE06's band edges were sought on its k-mesh, at points where the ground state's bands lie at or near their edges, and where its own levels pointed to a narrower gap. So a place that symmetry doesn't fix is usually taken from those bands, and is only rough.", "The change that spin–orbit coupling makes to the gap is from HSE06 made self-consistent with it.", "Coordinates of k are in the reciprocal axes of the conventional cell.", "The remaining notes are on the crystal's structure and ground state.", "Nearly all the compounds of Fr from which the hull is built are copies of like elements' compounds, so a missing competing phase is likelier than usual."], "values": {"band_gap_eV": 1.24, "gap_type": "indirect", "valence_top_at": "near k = (0.67, 0, 0)", "conduction_bottom_at": "near k = (0.43, 0.03, 1)", "least_direct_gap_eV": 1.5, "least_direct_gap_at": "near k = (0.71, 0.06, 0)", "band_gap_with_spin_orbit_eV": 1.19, "least_direct_gap_with_spin_orbit_eV": 1.46}, "structure": {"cell": {"a": 6.916, "b": 11.971, "c": 14.639}, "sites": [["Fr", "8i", 0, 0, 0.3548], ["Pd", "4a", 0, 0, 0], ["Pd", "8e", 0.25, 0.25, 0], ["Te", "16m", 0, 0.167, 0.1175]], "relaxed_in": "r²SCAN+rVV10", "starting_structure": "a guess, made by putting other elements into another crystal's structure, with its cell estimated from like compounds, by learned potentials and a fit to DFT's volumes"}, "ground_state": {"method": "r²SCAN+rVV10", "program": "dft", "energy_above_hull_meV_per_atom": 0, "band_gap_eV": 0.8, "band_gap_with_spin_orbit_eV": 0.78, "magnetic_order": "none"}, "run_times": {"this_property": ["HSE06 single point with band energies, 2 runs (9 atoms): 22 s (3×3×3 k-mesh, bands at 2 k-points) and 32 s (63 k-points, bands at 8 k-points) on 32 vCPUs (Intel Xeon).", "HSE06 single point (9 atoms, 63 k-points): 32 s on 16 vCPUs (Intel Xeon).", "HSE06+SOC single point with band energies (9 atoms, 3×3×3 k-mesh, bands at 2 k-points): 11 min on 32 vCPUs (Intel Xeon).", "Together these used 6.2 vCPU-hours."]}}